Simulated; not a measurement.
{"formula": "PbCeV2O8", "space_group": "I-4m2", "property": "relaxed structure and formation energy", "method": {"name": "r²SCAN", "program": "dft", "known_error": "On oxides and halides in our tests, it missed measured formation enthalpies by 0.07 eV per atom and volumes by 1% on average. Its competing phases and elements may have used any of our builds. Put on one zero, their energies agreed within 0.13 meV per atom in nine of ten, but about one magnetic run in fifty ended in another state."}, "notes": ["A learned potential took the relaxation's first steps, and DFT finished it. No distortion of lower symmetry was looked for, except any that an order of spins or orbitals brings, so the crystal may be unstable against one.", "The values with spin–orbit coupling rest on a further run, with no atom moved. All the others leave it out. In our tests on four compounds of Pb, formation energies lay 0.12 eV per atom below measured enthalpies on average without the coupling, and 0.03 below with it.", "The hull is built from a list of measured and predicted phases of these elements, in the same method. Most of those were relaxed by a learned potential and then loosely by DFT, which in a few left the potential's cell as it was.", "In our tests the cohesive energies of 22 transition metals missed by 0.4 eV per atom on average, and a compound carries its elements' errors in proportion.", "Without spin–orbit coupling, which lowers free atoms of Tl, Pb, Bi and Po, the cohesive energy is too high.", "A label such as V1 counts that element's sites, in the structure's order.", "The formation energy is relative to fcc Pb, fcc Ce, bcc V and O₂ molecules.", "Our list of phases has no other structure of this formula, so none was compared.", "With spin–orbit coupling a gap in r²SCAN is usually too narrow, so it needn't be nearer the real one than the gap without."], "structure": {"cell": {"a": 7.376, "c": 6.433}, "sites": [["Pb", "2a", 0, 0, 0], ["Ce", "2c", 0, 0.5, 0.25], ["V", "2b", 0, 0, 0.5], ["V", "2d", 0, 0.5, 0.75], ["O", "8i", 0.1876, 0, 0.6583], ["O", "8i", 0.3287, 0, 0.0709]], "relaxed_in": "r²SCAN", "before_relaxation": {"source": "a calculated one, made by putting other elements into a structure from the Materials Project or the Crystallography Open Database and relaxing it with the learned potential PET-OMat", "space_group": "I-4m2", "cell": {"a": 7.478, "c": 6.508}, "sites": [["Pb", "2a", 0, 0, 0], ["Ce", "2c", 0, 0.5, 0.25], ["V", "2b", 0, 0, 0.5], ["V", "2d", 0, 0.5, 0.75], ["O", "8i", 0.1891, 0, 0.6589], ["O", "8i", 0.3287, 0, 0.0685]]}}, "values": {"formation_energy_eV_per_atom": -2.667, "energy_above_hull_meV_per_atom": 0, "cohesive_energy_eV_per_atom": 5.91, "band_gap_eV": 0.81, "gap_is_direct": true, "least_direct_gap_eV": 0.81, "density_g_per_cm3": 5.48, "volume_Å3_per_atom": 14.58, "magnetic_order": "none", "formation_energy_with_spin_orbit_eV_per_atom": -2.639, "band_gap_with_spin_orbit_eV": 0.64, "least_direct_gap_with_spin_orbit_eV": 0.68, "dimensions_of_bonding": 3, "is_polar": false, "nearest_neighbours_Å": {"V–O": 1.71, "Ce–O": 2.38, "Pb–O": 2.47}, "neighbours": {"Pb": "8 O (4 at 2.47 and 4 at 2.60 Å)", "Ce": "8 O (4 at 2.38 and 4 at 2.42 Å) [distorted CeO₈ triangular dodecahedron]", "V1": "4 O at 1.72 Å [VO₄ tetrahedron]", "V2": "4 O at 1.71 Å [VO₄ tetrahedron, angles 95 to 117°]", "O1": "1 V at 1.72 Å, 1 Ce at 2.38 Å and 1 Pb at 2.60 Å", "O2": "1 V at 1.71 Å, 1 Ce at 2.42 Å and 1 Pb at 2.47 Å"}, "shortest_distances_of_other_pairs_Å": {"Pb–V": 3.22, "Ce–V": 3.22}, "lowest_mixture_of_other_formulas": [{"formula": "Pb2V2O7", "space_group": "P2_1/c", "share_of_atoms": 0.458, "formation_energy_eV_per_atom": -2.194, "structure_is_from": "the Materials Project"}, {"formula": "CeV4O12", "space_group": "I4_1/acd", "share_of_atoms": 0.354, "formation_energy_eV_per_atom": -2.714, "structure_is_by_analogy": true}, {"formula": "CeO2", "space_group": "Fm-3m", "share_of_atoms": 0.188, "formation_energy_eV_per_atom": -3.718, "structure_is_from": "the Materials Project"}], "energy_above_that_mixture_meV_per_atom": -3}, "notes_on_the_results": {"notes": ["Through its 8 O, Pb shares edges with 4 Ce and 2 V, and corners with 4 V. Through its 8 O, Ce shares edges with 4 Pb and 2 V, and corners with 4 V. Through its 4 O, V1 shares edges with 2 Pb, and corners with 4 Ce. Through its 4 O, V2 shares edges with 2 Ce, and corners with 4 Pb.", "The relaxed crystal is itself among the listed phases, one built by analogy with a form of PbThV₂O₈.", "No lower state came from starting with parallel spins.", "The band gap is direct, at the zone-boundary point k = (0.5, 0.5, 0.5). Here k is in the reciprocal axes of the conventional cell.", "Spin–orbit coupling changes the gap by at most a third, and on average narrows the direct gaps by under a third of the least one, so the bands are taken not to be inverted by it.", "At its size, the gap in r²SCAN is typically 20 to 40% too narrow, by our tests, and can be under half the real one."]}, "run_times": {"relaxation_and_ground_state": ["r²SCAN single point, 5 runs (12 atoms): from 19 s (4×4×4 k-mesh, light settings) to 29 s (4×4×4 k-mesh, spin-polarised, light settings) on 4 vCPUs (Intel Xeon), summing to 1.9 min.", "r²SCAN relaxation, 2 runs (12 atoms): 18 s (5×5×5 k-mesh, 2 steps) and 21 s (45 k-points, 6 steps) on 4 vCPUs (Intel Xeon).", "r²SCAN single point with band energies, 2 runs (12 atoms, 5×5×5 k-mesh): 24 s (bands at 22 k-points) and 76 s (bands at 96 k-points) on 4 vCPUs (Intel Xeon).", "r²SCAN+SOC single point with band energies, 2 runs (12 atoms, 4×4×4 k-mesh): 7 s (bands at 10 k-points) and 9 s (with a search for the band edges over many further k-points) on 16 vCPUs (Intel Xeon).", "Together these used 21 vCPU-minutes."]}}